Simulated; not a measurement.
{"formula": "BaSr2CoF8", "space_group": "P2/m", "property": "effective masses", "method": {"name": "r²SCAN+U without spin–orbit coupling or phonons, as the bare bands' conductivity masses, averaged over each edge's carriers at 300 K", "program": "The DFT code and BoltzTraP2 26.3.1"}, "notes": ["A carrier's mass is the harmonic mean over directions.", "The distance to the next band is the least at one k-point, among the states within 0.1 eV of the edge.", "The moments are held in their order, which a real crystal may have lost at 300 K. Another order, even of nearly the same energy, can halve or double a heavy mass.", "Values are capped at 50 mₑ. A heavier mass is only rough, and the interpolation's noise can make it far too light.", "These masses can depend strongly on the U, and with the same U two codes differed by a quarter in one of our tests. Real carriers in such a crystal may hop as small polarons, which are left out.", "The remaining notes are on the crystal's structure and ground state.", "In our tests on five chlorides and bromides, the gap in r²SCAN with a U was up to 1.5 eV too narrow. We have tested no fluoride, whose gap may be several eV too narrow.", "r²SCAN+U can choose the wrong magnetic order, or give one to a crystal that really has none."], "caution": "Some of these results are doubtful; see the notes after them.", "structure": {"cell": {"a": 4.215, "b": 7.946, "c": 5.637, "beta": 95.58}, "sites": [["Ba", "1a", 0, 0, 0], ["Sr", "2l", 0.5, 0.2692, 0.5], ["Co", "1b", 0, 0.5, 0], ["F", "2m", 0.4756, 0, 0.7299], ["F", "2n", 0.4183, 0.5, 0.2193], ["F", "4o", 0.0418, 0.2871, 0.7595]], "relaxed_in": "r²SCAN+U (U = 2.3 eV on Co)", "starting_structure": "a calculated one from the Alexandria database"}, "values": {"electron_mass_mₑ": "over 50", "electron_masses_by_direction_mₑ": {"at 6° from [10−1]": "over 50", "at 23° from [101]": "over 50", "along b": "over 50"}, "electron_density_of_states_mass_mₑ": 22, "effective_density_of_conduction_states_at_300_K_per_cm3": 2.5e+21, "distance_to_the_next_conduction_band_of_its_spin_eV": 0.57, "hole_mass_mₑ": "over 50", "hole_masses_by_direction_mₑ": {"along [101]": "over 50", "along b": "over 50", "at 17° from [10−1]": "over 50"}, "hole_density_of_states_mass_mₑ": 35, "effective_density_of_valence_states_at_300_K_per_cm3": 5.3e+21, "distance_to_the_next_valence_band_of_its_spin_eV": 0.0}, "ground_state": {"method": "r²SCAN+U", "program": "dft", "energy_above_hull_meV_per_atom": 87, "magnetic_order": "antiferromagnetic"}, "notes_on_the_results": {"notes": ["Electrons: 130 mₑ at 6° from [10−1], 380 at 23° from [101] and 670 along b, with a harmonic mean of 260. Their density-of-states mass, with all bands and valleys, is 21.7 mₑ. At the edge's own wavevector, the next band of its spin lies 0.57 eV higher. Among the states within 0.1 eV of the edge, that vertical distance is no smaller.", "Holes: 120 mₑ along [101], 1300 along b and 2200 at 17° from [10−1], with a harmonic mean of 300. Their density-of-states mass, with all bands and valleys, is 35.4 mₑ. At the edge's own wavevector, the next band of its spin lies 0.03 eV lower. Among the states within 0.1 eV of the edge, that vertical distance falls to zero.", "The magnetic cell is twice as large as the crystal's primitive cell. That folds the bands, so the next band can be the same one, brought from another wavevector."], "on_the_method": {"known_error": "We have no test on magnets or on bands as narrow as its electrons' and holes', whose masses depend strongly on the functional and the U, and whose real carriers often hop as small polarons."}}, "run_times": {"this_property": ["r²SCAN+U single point with band energies, 4 runs (24 atoms, 120 k-points, spin-polarised): from 29 s (bands at 28 k-points) to 2.0 min (bands at 320 k-points) on 16 vCPUs (AMD EPYC), summing to 4.8 min.", "BoltzTraP2, band interpolation and Boltzmann transport (24 atoms, 6 bands, 48 irreducible k-points): 4 s on 4 vCPUs (AMD EPYC).", "Together these used 77 vCPU-minutes."]}}